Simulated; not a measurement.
{"formula": "Nb3SBr7", "space_group": "P3m1", "property": "orbital make-up of the electronic states", "method": {"name": "r²SCAN+rVV10, with Löwdin's projections of the states", "program": "our DFT code", "known_error": "In our tests on 61 crystals, our DFT code and VASP agreed within 0.05 eV on a centre and 1 point on a share nine times in ten, but another choice of orbitals often changes a share by 10 to 60% of itself, and typically moves a centre by 0.1 eV, or by 0.3 for an early metal's d and 0.7 for a metal's p."}, "notes": ["Our DFT code projects the states on free atoms' orbitals, made orthogonal by Löwdin's method, and our own script averages over energy, so counts and shares are approximate.", "A shell's centre is the mean energy of the middle 80% of its filled states, over all its element's atoms, and its marks are the means around their 10% and 90% points. Its count includes its share of the bonds, so a formally empty shell has one too.", "Energies are from the valence-band top, and states are counted down to −17 eV. A shell may have gaps between its marks, so its centre is a mean and needn't be a level. Weight in a distant band can pull a mark far out, and the centre too.", "The shares of the highest filled and the lowest empty state are means over any states that are degenerate with them. Those within 0.3 eV can differ, since a flatter band nearby can outweigh that state.", "The rest of the states lies in shells that aren't named, such as most elements' outer s, or in no orbital, as between the atoms. Most metals' empty p shells aren't projected on, so their neighbours' counts and shares take in part of that weight.", "These states are calculated without spin–orbit coupling, which would split Br 4p."], "caution": "The crystal's structure or ground state is in some doubt; see the notes after the results.", "structure": {"cell": {"a": 7.114, "c": 6.32}, "sites": [["Nb", "3d", 0.1347, 0.8653, 0], ["S", "1a", 0, 0, 0.2729], ["Br", "1b", "1/3", "2/3", 0.7775], ["Br", "3d", 0.5017, 0.4983, 0.2283], ["Br", "3d", 0.8308, 0.1692, 0.7324]], "relaxed_in": "r²SCAN+rVV10", "starting_structure": "a calculated one from the Materials Project"}, "values": {"filled_shells": {"Nb 4d": {"electrons_per_atom": 4.0, "centre_eV": -2.53, "lower_mark_eV": null, "upper_mark_eV": -0.1}, "S 3p": {"electrons_per_atom": 4.3, "centre_eV": -3.12, "lower_mark_eV": -4.9, "upper_mark_eV": -1.3}, "Br 4p": {"electrons_per_atom": 5.2, "centre_eV": -3.49, "lower_mark_eV": -5.2, "upper_mark_eV": -1.8}}, "shares_within_0.3_eV_of_the_valence_band_top_percent": {"Nb 4d": 82, "Br 4p": 12, "S 3p": 4, "the rest": 2}, "shares_within_0.3_eV_of_the_conduction_band_bottom_percent": {"Nb 4d": 70, "Br 4p": 24, "S 3p": 2, "the rest": 4}, "shares_of_the_highest_filled_state_percent": {"Nb 4d": 79, "Br 4p": 14, "S 3p": 4, "the rest": 3}, "shares_of_the_lowest_empty_state_percent": {"Nb 4d": 72, "Br 4p": 24, "S 3p": 1, "the rest": 4}}, "ground_state": {"method": "r²SCAN+rVV10", "program": "our DFT code", "energy_above_hull_meV_per_atom": 0, "magnetic_order": "none"}, "notes_on_the_results": {"notes": ["Part of Nb 4d lies far down, among the s bands, which pull its lower mark down to −7.9 eV, so that isn't given as a value.", "The remaining notes are on the crystal's structure and ground state.", "At its size, the gap in r²SCAN+rVV10 is typically 20 to 40% too narrow, by our tests, and can be under half the real one."]}, "run_times": {"this_property": ["Our DFT code, r²SCAN+rVV10 single point with density of states (11 atoms, 5×5×5 k-mesh, 9×9×9 k-mesh for the density of states): 25 s on 16 vCPUs (AMD EPYC)."]}}